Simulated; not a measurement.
{"formula": "In3SnBr5", "space_group": "P2_12_12_1", "property": "refractive index and optical absorption", "method": {"name": "r²SCAN+rVV10 by independent particles, moved to HSE06's gap, without excitons, local fields, phonons or spin–orbit coupling", "program": "dft", "known_error": "In our tests on 54 crystals with direct gaps over 1.2 eV, it missed the refractive index measured below the gap by 3% on average, while Abbe numbers were about a quarter too high, and absorption near the edge was often only half the measured."}, "notes": ["The onsets share the error of HSE06's gap. In our tests on 31 oxides and halides of Zn, Cd, Ga, In, Ge, Sn or Sb, HSE06's gap was nearly always narrower than the measured one, by 0.55 eV on average.", "Coordinates of k are in the reciprocal axes of the conventional cell.", "The remaining notes are on the crystal's structure and ground state.", "The gap of a halide in r²SCAN+rVV10 is typically 25 to 35% too narrow, by our tests."], "caution": "Some of these results are doubtful; see the notes after them.", "structure": {"cell": {"a": 8.304, "b": 8.991, "c": 15.176}, "sites": [["In", "4a", 0.0531, 0.1057, 0.2121], ["In", "4a", 0.0888, 0.1827, 0.5238], ["In", "4a", 0.2145, 0.6994, 0.4456], ["Sn", "4a", 0.0638, 0.5478, 0.7], ["Br", "4a", 0.0825, 0.8346, 0.6299], ["Br", "4a", 0.101, 0.005, 0.9801], ["Br", "4a", 0.1073, 0.4703, 0.1027], ["Br", "4a", 0.2315, 0.1774, 0.7311], ["Br", "4a", 0.2474, 0.3362, 0.3427]], "relaxed_in": "r²SCAN+rVV10", "starting_structure": "a calculated one from the Materials Cloud three-dimensional crystals database, as copied in the data set Massive Atomic Diversity"}, "values": {"refractive_index_at_long_wavelengths": 2.53, "electronic_permittivity": 6.38, "refractive_index_at_589_nm": 2.8, "refractive_index_at_589_nm_by_polarisation": {"along a": 2.81, "along b": 2.73, "along c": 2.85}, "birefringence_at_long_wavelengths": 0.076, "birefringence_at_589_nm": 0.125, "abbe_number": null, "onset_of_direct_absorption_at_1_per_μm_eV": 2.78, "onset_above_band_gap_eV": 0.13, "onset_of_direct_absorption_at_10_per_μm_eV": 2.92, "direct_absorption_at_589_nm_per_μm": 0, "efficiency_of_an_ideal_solar_cell_0.5_μm_thick_by_direct_absorption_percent": 7.2}, "ground_state": {"method": "r²SCAN+rVV10", "program": "dft", "energy_above_hull_meV_per_atom": 15, "magnetic_order": "none"}, "notes_on_the_results": {"notes": ["Every transition is moved up by 0.38 eV, which makes the least direct gap 2.74 eV, as in HSE06. The band gap in HSE06 is 2.65 eV, and without phonons nothing is absorbed between the two.", "The transition across r²SCAN+rVV10's least direct gap, at a point near k = (0.33, 0.33, 0), is weak: its Kane energy 2|p|²/m is 0.16 eV, as a mean over polarisations (0.05 along a, 0.04 along b and 0.39 along c). The first transition at that point whose mean Kane energy is 1 eV or more lies 0.25 eV higher.", "The polarisations' onsets lie close together: their spread, from where one reaches 1 per μm to where all do, is 0.02 eV.", "Up to 10 eV, the mean ε₂, smoothed by 0.1 eV, has a peak of 11 at 5.3 eV.", "The mean index rises by 0.3074 from 656 to 486 nm, for an Abbe number of 5.9, which doesn't count, since the crystal absorbs at or near those wavelengths.", "Sunlight (AM1.5G) offers 4.5 mA/cm² above the band gap of 2.65 eV, of which a film 500 nm thick on a mirror, with no reflection at its front, absorbs 3.3 by direct transitions. With only the radiative loss of a perfect absorber with that gap, a film's efficiency would be 7.2%.", "Spin–orbit coupling, which is left out, narrows the least direct gap by 0.07 eV, and may move the onsets by as much."]}, "run_times": {"this_property": ["HSE06 single point with band energies (36 atoms, 4 k-points, bands at 7 k-points): 55 s on 32 vCPUs (AMD EPYC).", "r²SCAN+rVV10 single point with independent-particle optics (36 atoms, 18 k-points, 372 bands, k·p interpolation between the k-points): 2.2 min on 16 vCPUs (AMD EPYC).", "r²SCAN+rVV10 single point with independent-particle optics (36 atoms, 18 k-points, 1 k-point for the optics, 69 empty bands): 79 s on 16 vCPUs (AMD EPYC).", "Together these used 86 vCPU-minutes."]}}